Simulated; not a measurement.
{"subject": "A step of wet etching: the Si–Ge bond of Si(OH)₃–GeH₃, attacked in water by H₃O⁺ (hydrolysis), with 3 further water molecules", "context": "The cluster is a free molecule that stands for one site of SiGe, with no lattice to hold it. The etchant is met in acid baths. Clusters and etchants are crossed systematically, so this needn't be a workable etch, and one step's rate isn't a film's etch rate.", "cluster_smiles": "O[Si:1](O)(O)[GeH3:2]", "etchant_smiles": "[OH3+:3]", "numbered_atoms": "1 is the centre, 2 leaves it, and 3 or an atom like it attacks. Protons on N, O, S and halogens are free to move, so the names are of the starting forms.", "total_charge": 1, "method": {"search": "A learned potential (OrbMol-v2), with a correction for the solvent that we fitted to DFT, searched at random for the complexes, intermediates and saddles, with protons passing directly or by way of the other molecules. It kept only paths on which the named etchant breaks the named bond, though a water may bind the centre too, and which leave the cluster's other bonds whole. So an attack by another of the molecules, on another bond or on a capping group may be faster. Most of that search ran on a quicker network that we taught to copy the potential, which then refined the lowest. All structures are closed shells, so no path by way of radicals, or of the solid's own electrons and holes, was searched.", "structures_and_vibrations": "B3LYP-D4 in PySCF, in a C-PCM continuum of water with SMD's radii (but at least 2 Å for metals), then converged the lowest candidates, followed each saddle downhill to both its ends by relaxations in short steps, and gave the vibrations, by differences of its forces. Its basis is def2-SVP on H to F, and def2-TZVP on heavier atoms without the main groups' f functions, with diffuse functions on N, chalcogens and halogens. Every structure, vibration and energy here is from DFT or beyond. ", "energies": "Final energies are single points by PySCF, in the def2-TZVPD basis with density fitting, in SMD's continuum of water at 25 °C, with SMD18's radii for Br and I and at least 2 Å for each metal. Elements past Kr have def2's scalar-relativistic core potentials, and there is no other relativity, no spin–orbit coupling and no counterpoise correction. The second continuum is C-PCM, with 1.2 times the van der Waals radii (1.32 Å for H, and at least 2.4 Å for metals) and no surface tensions. The values in a vacuum are on the same structures. There most ions with two or more negative charges don't bind their last electrons, which only the basis holds in. CCSD(T) is a composite estimate of its basis limit in a vacuum, with ωB97M-V's solvation energy added: Hartree–Fock in quadruple zeta, MP2's correlation extrapolated from triple and quadruple zeta (both by PySCF), and Psi4's DLPNO-CCSD(T) less its local MP2 in triple zeta, with its normal cut-offs, but for a tight one on pairs and looser ones on triples. The bases are jun-cc-pV(n+d)Z for H, B to F and Al to Cl, cc-pwCVnZ for the d block, and aug-cc-pwCVnZ less its highest diffuse shell for the heavier p block, with core potentials from Cu on. The d block's outer cores and the heavier p block's d shells are correlated, and other cores are frozen. On 14 small reactions of ours, the local approximation was 0.014 eV (0.6% of their mean size) from canonical CCSD(T) on average, and at most 0.04 eV (3%), and bound every complex a little too weakly.", "charges_and_bond_orders": "Charges, Wiberg's bond orders (both in intrinsic atomic orbitals) and frontier levels are ωB97M-V's in SMD. Atoms are numbered by their lines in that point's own structure, and angles are in degrees.", "free_energies": "A free energy adds to each method's energy the zero-point and thermal terms of a rigid rotor and harmonic oscillator, with Grimme's free-rotor entropy for soft modes, at 1 mol/L. Each state is the lowest arrangement that was found for it, with no symmetry number or entropy of conformers, so values are for one bond. Changes of conformer and of hydrogen bonds, the moves of protons away from an intermediate's centre or within the reactants' and products' complexes, and a metal's uptake of water are all taken to be fast.", "barriers_and_rates": "The barrier is the largest rise in free energy along the path, from the separate reactants, their complex, or any intermediate that is reached before that rise's top. B3LYP-D4, with estimated thermal terms, judges which minima off the path are so reached. But where such a minimum seemed deep enough to raise the barrier, and its way in lay within about 30 kJ/mol of that top, ωB97M-V at 25 °C settles it for all methods. Every method's barrier is along the path that is lowest by ωB97M-V, which needn't be its own lowest. Rates are Eyring's, with no tunnelling or recrossing. The continuum is that of pure water at 25 °C at every temperature, which is a rough stand-in for a hot or concentrated bath, and its own entropy is counted in the energy. Bringing molecules together costs a gas's entropy here, so a barrier from the separate reactants probably grows too fast with temperature, by roughly 15 kJ/mol in 100 K, and these rates give no reliable activation energy."}, "known_errors": "These calculations missed their check against measurements, in every method. On 31 measured rates of molecules in water, ωB97M-V's barriers are 13 kJ/mol (17%) off on average, which is over a hundredfold in rate. It orders 49 of 53 clearly different pairs of molecules' rates rightly, but its differences are about as far off as the measured ones are large. Against 19 etch rates of Si, Ge and their compounds, each taken as one site's barrier, it's 27 kJ/mol (30%) off, and orders only 16 of 21 clear pairs rightly, so it doesn't predict selectivities. Its 22 activation energies are 30 kJ/mol (51%) too low on average. No molecule tested an oxidation, fluoride's attack on Si, or any bond of Si or Ge but Si–O, and nothing tested HfO₂, ZrO₂, a low-k film or any III–V compound but AlN. For bonds of Ge, ωB97M-V rightly makes SiGe slower than Si in TMAH, but with a barrier 40 kJ/mol (46%) too high. That of Ge in H₂O₂ is 57 (83%) too high, which wrongly makes it slower than Si there, though it really etches far faster. H₃O⁺ has to stay beside the bond, and one of its own few waters attacks, so its barrier is probably higher than in a bath. Water's own path also runs in such a bath, so a barrier above water's doesn't mean that this etchant slows the step. In our own tests, three new searches in place of the one, with an earlier and less thorough way of following them up, moved 102 barriers by 4 kJ/mol (6%) on average, 13 of them by over 10, and by at most 26. Converging and vibrating the structures again in a triple-zeta basis on every atom moved 21 smaller cases' barriers by 1.2 kJ/mol (1.4%) on average, and by at most 4. The forces leave out the grid's response. Adding it, on a finer grid, moved 34 structures' free energies by 0.3 kJ/mol on average (0.4% of a typical barrier), and by at most 3.", "separate_reactants": {"about": "The zero of every level is the cluster alone at 1 mol/L, and the etchant together with its waters at 1 mol/L, each in the continuum.", "cluster": {"centre": "Si2", "centre's_charge": 1.61, "centre's_neighbours": [{"atoms": "Si2–Ge5", "group": "GeH₃, which leaves", "length_ang": 2.386, "bond_order": 0.88, "charge": 0.12}, {"atoms": "Si2–O1", "group": "OH", "length_ang": 1.647, "bond_order": 0.74, "charge": -0.92, "hydrogen_bonds_accepted": 0, "angle_from_the_leaving_atom": 112}, {"atoms": "Si2–O3", "group": "OH", "length_ang": 1.647, "bond_order": 0.74, "charge": -0.92, "hydrogen_bonds_accepted": 0, "angle_from_the_leaving_atom": 112}, {"atoms": "Si2–O4", "group": "OH", "length_ang": 1.647, "bond_order": 0.74, "charge": -0.92, "hydrogen_bonds_accepted": 0, "angle_from_the_leaving_atom": 112}], "highest_filled_eV": -9.786, "lowest_empty_eV": 0.733}, "etchant_with_its_waters": {"molecules": "H₃O⁺ + 3 H₂O", "highest_filled_eV": -12.24, "imaginary_modes_counted_as_real_per_cm": ["30i"]}}, "mechanism": "associative: the centre takes a new group, and the bond breaks afterwards", "lowest_path_found": [{"point": "the reactants' complex", "molecules": "GeSiH₆O₃ + H₃O⁺ + 3 H₂O", "free_energy_at_25_C_kJ_per_mol": {"ωB97M-V": 30.2, "PBE0-D3(BJ)": 22.2, "r²SCAN-D4": 23.1, "LC-ωPBE-D3(BJ)": 30.6, "ωB97M-V in C-PCM": 25.6}, "energy_without_thermal_terms_by_ωB97M-V_kJ_per_mol": -38.3, "centre": "Si2", "centre's_charge": 1.58, "centre's_neighbours": [{"atoms": "Si2–Ge5", "group": "GeH₃, which leaves", "length_ang": 2.384, "bond_order": 0.9, "charge": 0.16}, {"atoms": "Si2–O1", "group": "OH", "length_ang": 1.651, "bond_order": 0.73, "charge": -0.88, "hydrogen_bonds_accepted": 1, "angle_from_the_leaving_atom": 113}, {"atoms": "Si2–O3", "group": "OH", "length_ang": 1.652, "bond_order": 0.73, "charge": -0.88, "hydrogen_bonds_accepted": 1, "angle_from_the_leaving_atom": 113}, {"atoms": "Si2–O4", "group": "OH", "length_ang": 1.651, "bond_order": 0.73, "charge": -0.88, "hydrogen_bonds_accepted": 1, "angle_from_the_leaving_atom": 113}]}, {"point": "saddle 1", "what": "Between the two ends of its descents, Si2–O7 forms.", "unstable_mode_per_cm": "80i", "that_mode_mostly_changes": ["Si2–O7"], "free_energy_at_25_C_kJ_per_mol": {"ωB97M-V": 80.1, "PBE0-D3(BJ)": 84.2, "r²SCAN-D4": 80.8, "LC-ωPBE-D3(BJ)": 84.4, "ωB97M-V in C-PCM": 87.7}, "energy_without_thermal_terms_by_ωB97M-V_kJ_per_mol": 11.6, "centre": "Si2", "centre's_charge": 1.55, "centre's_neighbours": [{"atoms": "Si2–Ge5", "group": "GeH₃, which leaves", "length_ang": 2.385, "bond_order": 0.89, "charge": 0.15}, {"atoms": "Si2–O1", "group": "OH", "length_ang": 1.66, "bond_order": 0.74, "charge": -0.91, "hydrogen_bonds_accepted": 0, "angle_from_the_leaving_atom": 122}, {"atoms": "Si2–O3", "group": "OH", "length_ang": 1.697, "bond_order": 0.67, "charge": -0.94, "hydrogen_bonds_accepted": 0, "angle_from_the_leaving_atom": 102}, {"atoms": "Si2–O4", "group": "OH", "length_ang": 1.699, "bond_order": 0.64, "charge": -0.83, "hydrogen_bonds_accepted": 1, "angle_from_the_leaving_atom": 117}, {"atoms": "Si2–O7", "group": "OH₂", "length_ang": 2.232, "bond_order": 0.23, "charge": -0.74, "hydrogen_bonds_accepted": 0, "angle_from_the_leaving_atom": 82}]}, {"point": "intermediate 1", "what": "an adduct", "molecules": "GeSiH₈O₄ + H₃O⁺ + 2 H₂O", "free_energy_at_25_C_kJ_per_mol": {"ωB97M-V": 78.7, "PBE0-D3(BJ)": 81.8, "r²SCAN-D4": 78.3, "LC-ωPBE-D3(BJ)": 82.5, "ωB97M-V in C-PCM": 88.6}, "energy_without_thermal_terms_by_ωB97M-V_kJ_per_mol": 8.5, "centre": "Si2", "centre's_charge": 1.55, "centre's_neighbours": [{"atoms": "Si2–Ge5", "group": "GeH₃, which leaves", "length_ang": 2.392, "bond_order": 0.88, "charge": 0.14}, {"atoms": "Si2–O1", "group": "OH", "length_ang": 1.665, "bond_order": 0.73, "charge": -0.91, "hydrogen_bonds_accepted": 0, "angle_from_the_leaving_atom": 123}, {"atoms": "Si2–O3", "group": "OH", "length_ang": 1.708, "bond_order": 0.63, "charge": -0.83, "hydrogen_bonds_accepted": 1, "angle_from_the_leaving_atom": 118}, {"atoms": "Si2–O4", "group": "OH", "length_ang": 1.712, "bond_order": 0.65, "charge": -0.94, "hydrogen_bonds_accepted": 0, "angle_from_the_leaving_atom": 99}, {"atoms": "Si2–O8", "group": "OH₂", "length_ang": 2.079, "bond_order": 0.3, "charge": -0.72, "hydrogen_bonds_accepted": 0, "angle_from_the_leaving_atom": 84}], "imaginary_modes_counted_as_real_per_cm": ["42i"]}, {"point": "saddle 2", "what": "Between the two ends of its descents, Si2–Ge5 breaks and H20 moves from O4 to O7.", "unstable_mode_per_cm": "110i", "that_mode_mostly_changes": ["Si2–Ge5"], "free_energy_at_25_C_kJ_per_mol": {"ωB97M-V": 124.5, "PBE0-D3(BJ)": 123.5, "r²SCAN-D4": 117.4, "LC-ωPBE-D3(BJ)": 141.4, "ωB97M-V in C-PCM": 141.5}, "energy_without_thermal_terms_by_ωB97M-V_kJ_per_mol": 56.4, "centre": "Si2", "centre's_charge": 1.85, "centre's_neighbours": [{"atoms": "Si2–Ge5", "group": "GeH₃, which leaves", "length_ang": 3.111, "bond_order": 0.3, "charge": -0.32}, {"atoms": "Si2–O1", "group": "OH", "length_ang": 1.643, "bond_order": 0.76, "charge": -0.9, "hydrogen_bonds_accepted": 0, "angle_from_the_leaving_atom": 83}, {"atoms": "Si2–O3", "group": "OH", "length_ang": 1.642, "bond_order": 0.75, "charge": -0.9, "hydrogen_bonds_accepted": 0, "angle_from_the_leaving_atom": 84}, {"atoms": "Si2–O4", "group": "OH", "length_ang": 1.694, "bond_order": 0.61, "charge": -0.83, "hydrogen_bonds_accepted": 1, "angle_from_the_leaving_atom": 178}, {"atoms": "Si2–O8", "group": "OH", "length_ang": 1.675, "bond_order": 0.66, "charge": -0.84, "hydrogen_bonds_accepted": 1, "angle_from_the_leaving_atom": 82}], "other_changing_bonds": [{"atoms": "O4–H20", "length_ang": 1.414, "bond_order": 0.24}, {"atoms": "O7–H20", "length_ang": 1.065, "bond_order": 0.58}]}, {"point": "intermediate 2", "what": "an intermediate with the bond broken and a new group on the centre", "molecules": "SiH₄O₄ + GeH₃⁻ + 2 H₃O⁺ + H₂O", "free_energy_at_25_C_kJ_per_mol": {"ωB97M-V": 109.6, "PBE0-D3(BJ)": 105.2, "r²SCAN-D4": 97.3, "LC-ωPBE-D3(BJ)": 127.9, "ωB97M-V in C-PCM": 126.6}, "energy_without_thermal_terms_by_ωB97M-V_kJ_per_mol": 42.1, "centre": "Si2", "centre's_charge": 1.98, "centre's_neighbours": [{"atoms": "Si2–Ge5", "group": "GeH₃, which leaves", "length_ang": 4.48, "bond_order": 0, "charge": -0.33}, {"atoms": "Si2–O1", "group": "OH", "length_ang": 1.648, "bond_order": 0.69, "charge": -0.86, "hydrogen_bonds_accepted": 1, "angle_from_the_leaving_atom": 69}, {"atoms": "Si2–O3", "group": "OH", "length_ang": 1.614, "bond_order": 0.8, "charge": -0.91, "hydrogen_bonds_accepted": 0, "angle_from_the_leaving_atom": 53}, {"atoms": "Si2–O4", "group": "OH", "length_ang": 1.651, "bond_order": 0.69, "charge": -0.86, "hydrogen_bonds_accepted": 1, "angle_from_the_leaving_atom": 94}, {"atoms": "Si2–O8", "group": "OH", "length_ang": 1.623, "bond_order": 0.78, "charge": -0.91, "hydrogen_bonds_accepted": 0, "angle_from_the_leaving_atom": 153}]}, {"point": "saddle 3", "what": "Between the two ends of its descents, H18 moves from O6 to O9, H22 moves from O9 to Ge5 and H24 moves from O7 to O9.", "unstable_mode_per_cm": "1053i", "that_mode_mostly_changes": ["O9–H22", "Ge5–H22"], "free_energy_at_25_C_kJ_per_mol": {"ωB97M-V": 101.2, "PBE0-D3(BJ)": 91.2, "r²SCAN-D4": 78.7, "LC-ωPBE-D3(BJ)": 112.1, "ωB97M-V in C-PCM": 111.2}, "energy_without_thermal_terms_by_ωB97M-V_kJ_per_mol": 50.5, "note": "By ωB97M-V, with the thermal terms, it lies under a neighbouring minimum, and so is no barrier from that side.", "centre": "Si2", "centre's_charge": 1.98, "centre's_neighbours": [{"atoms": "Si2–Ge5", "group": "GeH₃, which leaves", "length_ang": 4.551, "bond_order": 0, "charge": -0.16}, {"atoms": "Si2–O1", "group": "OH", "length_ang": 1.646, "bond_order": 0.7, "charge": -0.86, "hydrogen_bonds_accepted": 1, "angle_from_the_leaving_atom": 70}, {"atoms": "Si2–O3", "group": "OH", "length_ang": 1.617, "bond_order": 0.79, "charge": -0.9, "hydrogen_bonds_accepted": 0, "angle_from_the_leaving_atom": 52}, {"atoms": "Si2–O4", "group": "OH", "length_ang": 1.647, "bond_order": 0.7, "charge": -0.87, "hydrogen_bonds_accepted": 1, "angle_from_the_leaving_atom": 95}, {"atoms": "Si2–O8", "group": "OH", "length_ang": 1.624, "bond_order": 0.78, "charge": -0.91, "hydrogen_bonds_accepted": 0, "angle_from_the_leaving_atom": 152}], "other_changing_bonds": [{"atoms": "Ge5–H22", "length_ang": 1.918, "bond_order": 0.47}, {"atoms": "O6–H18", "length_ang": 1.071, "bond_order": 0.57}, {"atoms": "O7–H24", "length_ang": 1.108, "bond_order": 0.52}, {"atoms": "O9–H18", "length_ang": 1.416, "bond_order": 0.26}, {"atoms": "O9–H22", "length_ang": 1.18, "bond_order": 0.45}, {"atoms": "O9–H24", "length_ang": 1.34, "bond_order": 0.31}]}, {"point": "the products' complex", "molecules": "SiH₄O₄ + GeH₄ + H₃O⁺ + 2 H₂O", "energy_without_thermal_terms_by_ωB97M-V_kJ_per_mol": -120.3, "centre": "Si2", "centre's_charge": 1.96, "centre's_neighbours": [{"atoms": "Si2–Ge5", "group": "GeH₄, which leaves", "length_ang": 4.52, "bond_order": 0, "charge": 0.39}, {"atoms": "Si2–O1", "group": "OH", "length_ang": 1.627, "bond_order": 0.78, "charge": -0.9, "hydrogen_bonds_accepted": 0}, {"atoms": "Si2–O3", "group": "OH", "length_ang": 1.644, "bond_order": 0.73, "charge": -0.89, "hydrogen_bonds_accepted": 1}, {"atoms": "Si2–O4", "group": "OH", "length_ang": 1.652, "bond_order": 0.7, "charge": -0.87, "hydrogen_bonds_accepted": 1}, {"atoms": "Si2–O8", "group": "OH", "length_ang": 1.623, "bond_order": 0.78, "charge": -0.92, "hydrogen_bonds_accepted": 0}]}], "barrier": {"range_over_the_methods_kJ_per_mol": 24.1, "that_range_as_percent_of_ωB97M-V's_barrier": 19, "by_ωB97M-V_it_runs": "from the separate reactants to saddle 2", "its_parts_by_ωB97M-V_kJ_per_mol": {"energy_in_a_vacuum": 198.9, "the_continuum": -142.5, "zero_point_energy": 10.1, "thermal_enthalpy": -6.4, "minus_T_times_entropy": 64.4}, "the_same_rise_by_the_structures'_B3LYP-D4_kJ_per_mol": 133.3}, "rates": [{"celsius": 25, "barrier_by_ωB97M-V_kJ_per_mol": 124.5, "log10_of_the_rate_per_second_with_1_mol_per_L_of_etchant": {"ωB97M-V": -9.0, "PBE0-D3(BJ)": -8.8, "r²SCAN-D4": -7.8, "LC-ωPBE-D3(BJ)": -12.0, "ωB97M-V in C-PCM": -12.0}, "log10_of_the_dilute_rate_constant_from_the_separate_reactants_by_ωB97M-V_L_per_mol_s": -9.0}, {"celsius": 80, "barrier_by_ωB97M-V_kJ_per_mol": 136.2, "log10_of_the_rate_per_second_with_1_mol_per_L_of_etchant": {"ωB97M-V": -7.3, "PBE0-D3(BJ)": -7.1, "r²SCAN-D4": -6.2, "LC-ωPBE-D3(BJ)": -9.8, "ωB97M-V in C-PCM": -9.8}}, {"celsius": 160, "barrier_by_ωB97M-V_kJ_per_mol": 153.4, "log10_of_the_rate_per_second_with_1_mol_per_L_of_etchant": {"ωB97M-V": -5.5, "PBE0-D3(BJ)": -5.4, "r²SCAN-D4": -4.7, "LC-ωPBE-D3(BJ)": -7.6, "ωB97M-V in C-PCM": -7.6}}], "net_reaction": {"about": "That bond's reaction with the neutral reagent, between separate molecules in the continuum with no explicit water, each at 1 mol/L but for water, which is pure. Against eight measured equilibria, ωB97M-V's net reactions are 28 kJ/mol (109%) too favourable for the four in which HF replaces a borate's OH, and 6 (47%) off on average for the rest.", "smiles": "O + O[Si](O)(O)[GeH3] >> O[Si](O)(O)O + [GeH4]", "free_energy_at_25_C_kJ_per_mol": {"ωB97M-V": -111.5, "PBE0-D3(BJ)": -96.2, "r²SCAN-D4": -108.9, "LC-ωPBE-D3(BJ)": -103.1, "CCSD(T)": -108.7, "ωB97M-V in C-PCM": -115.7}, "energy_without_thermal_terms_by_ωB97M-V_kJ_per_mol": -97.9}, "other_saddles_or_held_points": {"about": "These are the structures' own B3LYP-D4 energies, with no thermal terms, above the reactants' complex. None is on the paths above.", "list": [{"between": ["the reactants' complex", "an adduct"], "is_a_saddle": true, "energy_kJ_per_mol": 62.5, "changing_bonds_ang": ["Si–O 2.05", "O–H 1.20", "O–H 1.21"]}, {"between": ["intermediate 1", "an adduct"], "is_a_saddle": true, "energy_kJ_per_mol": 95.5, "changing_bonds_ang": ["O–H 1.17", "O–H 1.25"]}, {"between": ["intermediate 2", "an adduct"], "is_a_saddle": true, "energy_kJ_per_mol": 116.0, "changing_bonds_ang": ["Si–Ge 3.07"]}, {"between": ["the products' complex", "intermediate 1"], "is_a_saddle": true, "energy_kJ_per_mol": 131.9, "changing_bonds_ang": ["Si–Ge 3.20"]}, {"between": ["intermediate 2", "an adduct"], "is_a_saddle": true, "energy_kJ_per_mol": 133.0, "changing_bonds_ang": ["O–H 1.41", "Si–Ge 3.05", "O–H 1.07", "O–H 1.10", "O–H 1.34"]}]}, "starts_in_the_search": 7519, "series": ["Si–GeH₃, with OH or GeH₃ on the centre, in which what changes is the number of GeH₃ groups on the centre", "Si–GeH₃, with H or OH on the centre, in which what changes is the number of OH groups on the centre", "Si–GeH₃, with OH or F on the centre, in which what changes is the number of F groups on the centre", "M(OH)₃–M′H₃, in which what changes is the elements M and M′", "Si(OH)₃–GeH₃ with each etchant"], "structures_ang": {"the separate cluster": ["O -0.523 -1.989 -0.038", "Si 0.410 -0.636 0.072", "O 1.190 -0.722 1.519", "O 1.567 -0.769 -1.092", "Ge -0.868 1.366 -0.151", "H -1.134 -2.079 -0.785", "H 0.675 -0.618 2.335", "H 2.160 -0.019 -1.254", "H -1.792 1.560 1.068", "H -1.745 1.314 -1.419", "H 0.060 2.593 -0.255"], "the reactants' complex": ["O -0.588 -1.607 -0.053", "Si -1.194 -0.226 -0.726", "O 0.020 0.389 -1.661", "O -1.382 0.840 0.522", "Ge -3.208 -0.598 -1.946", "O 2.711 0.260 -1.050", "O 1.164 -1.678 2.082", "O 0.653 2.271 1.716", "O 2.451 0.458 1.492", "H -0.501 -2.407 -0.596", "H -2.113 0.721 1.150", "H 3.086 -0.586 -1.342", "H -3.005 -1.746 -2.952", "H -4.346 -0.972 -0.979", "H -3.600 0.679 -2.713", "H 1.775 1.228 1.595", "H 0.675 -1.626 2.918", "H 1.771 0.251 -1.347", "H -0.153 1.161 -2.223", "H 0.478 -1.703 1.374", "H -0.111 1.848 1.259", "H 0.846 3.078 1.212", "H 1.956 -0.395 1.785", "H 2.614 0.358 0.481"], "saddle 1": ["O 2.358 -0.923 0.577", "Si 1.255 0.228 1.037", "O 1.862 0.481 2.602", "O -0.267 -0.406 1.450", "Ge 1.291 2.429 0.119", "O -1.961 0.819 -1.832", "O 0.541 -0.266 -1.019", "O -0.129 -2.895 -1.125", "O -2.463 -0.555 0.267", "H 3.022 -1.110 1.258", "H 1.556 1.272 3.070", "H -0.409 -0.474 2.409", "H -0.045 2.791 -0.563", "H 1.562 3.485 1.214", "H 2.404 2.559 -0.942", "H -2.121 1.774 -1.753", "H -2.367 0.546 -2.671", "H -2.365 -0.011 -0.598", "H 0.334 -1.234 -1.093", "H -0.261 0.192 -1.347", "H -0.116 -3.246 -0.220", "H 0.496 -3.454 -1.612", "H -2.644 -1.480 0.018", "H -1.531 -0.520 0.753"], "intermediate 1": ["O -0.189 0.831 -2.126", "Si 0.150 -0.585 -1.318", "O 1.363 -0.455 -0.122", "O 1.140 -1.243 -2.551", "Ge -1.436 -2.362 -1.098", "O 1.683 1.441 1.477", "O -0.253 2.955 0.743", "O -1.032 0.335 0.124", "O -0.934 -0.787 2.554", "H 0.195 0.861 -3.015", "H 2.223 -0.794 -0.418", "H 1.301 -2.197 -2.514", "H -0.939 -3.658 -1.781", "H -1.751 -2.709 0.374", "H -2.775 -1.977 -1.767", "H 0.973 2.135 1.229", "H 2.562 1.837 1.333", "H 1.566 0.631 0.808", "H -0.732 3.445 1.432", "H -0.061 3.599 0.041", "H -0.873 1.298 0.247", "H -0.989 -0.071 1.034", "H -1.169 -1.720 2.424", "H -0.024 -0.810 2.890"], "saddle 2": ["O 1.772 -2.323 -0.185", "Si 0.855 -0.969 -0.346", "O 0.428 -0.381 -1.818", "O -0.658 -1.656 -0.018", "Ge 3.588 0.376 -0.978", "O -1.076 0.965 2.259", "O -2.850 -0.733 -0.715", "O 0.887 0.111 0.934", "O -2.922 1.556 0.530", "H 2.728 -2.185 -0.278", "H 1.111 0.141 -2.266", "H -0.738 -2.267 0.730", "H 4.895 -0.523 -1.025", "H 3.785 1.094 -2.380", "H 4.179 1.540 -0.073", "H -1.412 0.250 2.831", "H -0.263 0.596 1.716", "H -1.817 1.217 1.605", "H -2.872 -0.627 -1.684", "H -1.907 -1.141 -0.437", "H -2.925 0.187 -0.296", "H 1.677 0.677 0.980", "H -3.785 1.770 0.926", "H -2.680 2.329 -0.011"], "intermediate 2": ["O 1.780 -0.800 -0.432", "Si 1.833 -0.098 1.058", "O 0.874 -0.810 2.144", "O 1.306 1.448 0.821", "Ge -2.175 -1.950 0.296", "O 0.576 0.125 -2.514", "O -1.092 2.267 0.320", "O 3.379 -0.144 1.550", "O -1.699 0.660 -1.532", "H 2.056 -1.724 -0.549", "H -0.044 -1.096 1.930", "H 1.907 2.093 0.412", "H -1.377 -3.312 0.077", "H -1.537 -1.658 1.745", "H -3.490 -2.622 0.890", "H 1.022 0.937 -2.821", "H 1.093 -0.234 -1.710", "H -0.377 0.378 -2.179", "H -1.682 2.141 1.087", "H -0.158 1.950 0.581", "H 3.619 0.124 2.450", "H -1.969 -0.206 -1.036", "H -2.426 0.887 -2.138", "H -1.417 1.644 -0.451"], "saddle 3": ["O 1.865 -0.756 -0.422", "Si 1.875 -0.036 1.059", "O 0.884 -0.736 2.128", "O 1.350 1.504 0.802", "Ge -2.187 -1.933 0.274", "O 0.536 0.084 -2.491", "O -1.110 2.266 0.291", "O 3.405 -0.082 1.600", "O -1.642 0.601 -1.417", "H 2.174 -1.671 -0.523", "H 0.004 -1.086 1.874", "H 1.943 2.138 0.365", "H -1.695 -3.354 -0.204", "H -1.450 -1.915 1.684", "H -3.620 -2.328 0.803", "H 0.953 0.890 -2.846", "H 1.101 -0.240 -1.713", "H -0.424 0.339 -2.091", "H -1.687 2.155 1.068", "H -0.176 2.005 0.565", "H 3.617 0.186 2.507", "H -1.911 -0.380 -0.817", "H -2.390 0.810 -2.004", "H -1.415 1.541 -0.490"], "the products' complex": ["O -1.966 2.585 0.864", "Si -1.207 1.424 0.012", "O -1.370 1.586 -1.616", "O 0.439 1.476 0.147", "Ge 1.204 -0.947 3.012", "O 0.379 0.162 -3.296", "O -0.348 -2.190 -0.172", "O -1.829 0.042 0.591", "O 1.480 -0.624 -1.170", "H -1.826 3.516 0.635", "H -2.262 1.559 -1.997", "H 0.818 1.555 1.038", "H 2.185 -0.964 1.828", "H 0.509 0.425 3.081", "H 0.147 -2.049 2.818", "H 0.926 0.734 -3.857", "H -0.270 0.759 -2.857", "H 1.114 -0.359 -2.115", "H -0.088 -2.715 0.603", "H -0.763 -2.816 -0.788", "H -1.386 -0.802 0.340", "H 1.973 -1.198 4.321", "H 1.286 0.182 -0.610", "H 0.853 -1.339 -0.810"]}, "run_times": ["search by a learned potential (OrbMol-v2) plus a model of solvation (24 atoms): 503 s on 32 vCPUs (AMD EPYC).", "convergence of saddles, with the descents to their ends, by B3LYP-D4 in C-PCM water, in PySCF, 8 runs (24 atoms): 564 to 1,368 s each on 8 vCPUs (AMD EPYC, Intel Xeon).", "relaxation of the lowest candidates by B3LYP-D4 in C-PCM water, in PySCF, 5 runs (24 atoms): 102 to 628 s each on 8 vCPUs (Intel Xeon).", "vibrations by B3LYP-D4 in C-PCM water, in PySCF, 7 runs (24 atoms): 488 to 867 s each on 16 vCPUs (AMD EPYC, Intel Xeon).", "def2-TZVPD single points in PySCF, in four functionals in SMD water, and in ωB97M-V also in C-PCM and a vacuum, 16 runs (3 to 24 atoms): 18 to 880 s each on 4 vCPUs (AMD EPYC, Intel Xeon).", "search by a learned potential (OrbMol-v2) plus a model of solvation, 2 runs (11 to 13 atoms): 26 to 310 s each on 16 vCPUs (AMD EPYC).", "relaxation of the lowest candidates by B3LYP-D4 in C-PCM water, in PySCF, 5 runs (3 to 13 atoms): 17 to 118 s each on 4 vCPUs (AMD EPYC).", "vibrations by B3LYP-D4 in C-PCM water, in PySCF, 5 runs (3 to 13 atoms): 7 to 237 s each on 4 vCPUs (AMD EPYC, Intel Xeon).", "search by a learned potential (OrbMol-v2) plus a model of solvation, 3 runs (3 to 9 atoms): 10 to 208 s each on 4 vCPUs (AMD EPYC)."]}